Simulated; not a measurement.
{"material": "amorphous SiO₂/largely crystalline HfO₂ with an oxide layer of 50% Ce and 50% Sn", "family": "dipole layers between amorphous silica and largely crystalline hafnia", "design": {"dopant": "Sn", "codopant": "Ce", "share": 50}, "added_cations_1e14_per_cm2": {"Ce": 3.63, "Sn": 3.63}, "method": "Learned potentials made this structure. NEP89 quenched the two films, and PET-MAD relaxed them, and then, with every mass set to 25 u, melted the middle of the stack at 5000 K, held it at 3200 K for 4.5 ps, cooled it to 1400 K in 9 ps and then to 100 K, and relaxed it. r²SCAN at 500 eV (PAW, Γ point, dipole correction) then relaxed it for up to 12 steps, towards 0.12 eV/Å. Atoms tagged 0 stayed where the potentials put them, and those tagged 2 moved as one body. The undoped stacks' and crystalline oxides' values were calculated beforehand in the DFT code, with the same PAW files. A threshold shift is the vacuum step of a blank, which is the same stack with a layer of HfO₂, less this stack's.", "check_against_measurements": "This method missed its check: for six elements, differences between mean shifts were 0.32 V off, where 0.25 was allowed and predicting no change gives 0.44. That supports a large change's direction, and not its size. The other quantities are unchecked. No measured shift was compared for Ce. No measured shift was compared for Sn.", "limits": "There is no silicon channel, gate metal or fixed charge, and the layer was put at the interface by hand. The potentials have no explicit long-range electrostatics. PET-MAD's energies favour large dipoles more than r²SCAN's do, so it probably exaggerates differences between layers. The slab's free faces can set its gap. The melt's height is fixed by an assumed volume for each oxide, which the added thickness mostly repeats.", "note": "This is one small glass. Its step scatters from glass to glass by 0.6 to 1.2 V, depending on the layer, so only the mean of many is a prediction. A state's shares are as the DFT code divides it among the atoms, and another division would give other shares.", "zero_of_the_shifts": "The blank only adds HfO₂ to HfO₂, which should shift nothing, yet its vacuum step lies 0.26 ± 0.05 V from that of the stack with no layer, for an unknown cause. So the zero of these shifts is unsure by about that much, and those from the blank were mostly more negative than the measured ones.", "threshold_shift_of_all_cells_V": {"mean": -0.331, "standard_error": 0.055, "cells": 119, "mean_from_the_stack_with_no_layer": -0.073}, "r2SCAN": {"vacuum_step_hafnia_less_silica_eV": -1.627, "slab_gap_eV": 1.192, "highest_filled_state_shares": {"O": 0.95, "Si": 0.0, "Hf": 0.05, "Sn": 0.0, "Ce": 0.0}, "lowest_empty_state_shares": {"O": 0.03, "Si": 0.0, "Hf": 0.0, "Sn": 0.0, "Ce": 0.97}, "threshold_shift_V": -0.15, "largest_force_left_eV_per_angstrom": 0.068, "dopants": {"Ce": {"effective_coordination_number": 4.84, "oxygen_bond_angstrom": 2.25, "share_of_its_oxygens_on_Si": 0.44, "share_of_its_oxygens_on_Hf": 0.44}, "Sn": {"effective_coordination_number": 4.79, "oxygen_bond_angstrom": 2.008, "share_of_its_oxygens_on_Si": 0.5, "share_of_its_oxygens_on_Hf": 0.33}}, "Si_O_Si_bridges": 40, "oxygens_on_one_Si": 16, "O_O_bonds": 0}, "structure_from_the_learned_potentials": {"cell_angstrom": [10.5, 10.5, 30.0], "elements": "O O Si O Si Si Si O O O O Si O O O O O O O Si O Si O Si O Si Si O O Si O Si O O O O O Si O O Si O Si Si O O Si O O O O Si Si O O O Si O Si O O O O O O O O Si O Si Si O O O O O Hf O O Hf Hf Hf O O Hf O O O O O Hf O O Hf Hf Hf Hf O O O O O Hf O Hf O O O Hf O O O O O O O Hf Hf Hf Hf Hf O Hf Hf O O O O O O Hf O O Hf O O O Hf O O Hf O O O O O O Sn Ce O O O O O O Sn O O O O Sn Ce O O Ce Ce Sn O", "tags": "101011100100100101101010100100100100001110111010000001001110011101100010112121111111211222211212121111211221211222221111112121111111211112211111111111111111111111111111", "positions_angstrom": [[3.66, 1.464, 10.199], [4.858, 1.587, 7.782], [5.124, 7.06, 9.622], [4.294, 5.002, 6.861], [9.301, 2.588, 12.417], [4.924, 0.724, 14.513], [1.321, 8.931, 12.754], [9.667, 4.363, 6.265], [8.791, 8.791, 8.409], [4.281, 1.585, 13.248], [9.619, 6.216, 7.929], [8.195, 3.984, 6.886], [6.17, 8.253, 10.025], [8.882, 0.385, 5.314], [7.023, 5.058, 6.53], [9.027, 3.0, 10.883], [2.601, 3.229, 6.049], [6.39, 5.471, 14.189], [6.544, 2.468, 10.07], [2.325, 1.642, 6.15], [4.792, 2.479, 18.259], [7.65, 1.052, 6.16], [1.366, 9.588, 14.238], [9.894, 7.629, 8.665], [5.943, 0.062, 11.383], [5.708, 5.776, 7.118], [1.197, 8.036, 6.389], [0.39, 5.246, 11.651], [0.794, 8.129, 7.987], [0.125, 5.529, 6.835], [10.434, 6.692, 16.536], [8.999, 10.402, 8.414], [2.305, 1.253, 7.753], [2.857, 8.586, 12.233], [0.942, 1.291, 5.407], [7.701, 0.554, 7.712], [5.988, 5.991, 8.705], [3.509, 1.893, 8.66], [0.369, 9.845, 11.784], [5.678, 8.218, 12.53], [4.117, 7.536, 12.392], [0.524, 9.231, 5.537], [6.52, 9.102, 11.378], [1.374, 9.574, 15.877], [0.334, 2.902, 12.841], [8.339, 3.732, 8.483], [0.838, 4.438, 12.993], [3.242, 3.494, 8.669], [4.696, 9.592, 7.226], [5.389, 7.23, 6.456], [7.774, 2.646, 6.107], [4.857, 0.524, 6.525], [4.173, 8.086, 7.134], [8.637, 6.473, 12.506], [3.883, 7.493, 8.627], [3.593, 0.827, 5.541], [7.766, 3.501, 9.967], [4.852, 9.998, 17.926], [10.065, 6.658, 11.758], [1.544, 5.079, 7.495], [6.196, 0.616, 5.626], [9.006, 1.003, 12.532], [4.37, 6.64, 11.025], [10.013, 7.345, 10.273], [0.556, 6.672, 5.768], [9.24, 0.323, 9.954], [2.412, 4.434, 13.371], [10.387, 0.167, 5.894], [2.803, 8.039, 6.273], [2.924, 4.26, 7.264], [9.322, 10.297, 11.488], [10.269, 0.291, 7.504], [5.127, 2.757, 21.385], [8.566, 1.091, 21.885], [6.165, 4.509, 22.862], [5.031, 7.209, 16.741], [1.89, 6.256, 23.839], [5.088, 6.228, 21.455], [7.613, 1.085, 18.067], [1.671, 6.208, 20.039], [6.875, 6.415, 18.269], [3.503, 0.955, 17.7], [0.29, 4.068, 16.5], [8.46, 8.033, 21.949], [9.576, 1.007, 23.617], [7.7, 2.831, 20.107], [0.525, 1.114, 20.762], [6.164, 1.009, 22.87], [8.362, 2.757, 23.964], [3.22, 8.007, 23.801], [7.053, 6.262, 22.244], [9.557, 1.6, 15.701], [2.599, 6.175, 18.127], [1.891, 9.753, 23.843], [4.178, 7.99, 21.956], [7.054, 2.758, 22.245], [1.618, 2.703, 20.188], [8.36, 6.251, 23.959], [7.587, 6.453, 16.309], [10.275, 6.113, 19.053], [8.188, 8.061, 18.38], [0.767, 8.051, 19.987], [9.577, 4.508, 23.604], [3.09, 1.086, 20.046], [6.748, 3.046, 18.246], [3.216, 1.005, 23.79], [0.139, 2.749, 22.901], [7.57, 5.956, 20.179], [7.054, 9.759, 22.247], [8.599, 4.452, 21.873], [2.583, 6.214, 21.948], [8.359, 9.753, 23.97], [0.138, 6.255, 22.903], [0.138, 9.753, 22.912], [6.163, 8.009, 22.871], [0.851, 4.502, 24.677], [4.168, 4.499, 21.977], [4.152, 1.013, 21.934], [6.788, 9.565, 18.405], [9.172, 4.642, 19.877], [3.695, 4.289, 18.063], [5.49, 3.734, 12.308], [9.576, 8.007, 23.613], [10.118, 8.086, 18.193], [3.218, 4.509, 23.789], [3.262, 7.826, 20.069], [4.293, 1.41, 15.856], [2.595, 9.734, 21.953], [5.576, 4.844, 18.321], [3.147, 4.417, 20.028], [3.755, 8.165, 18.131], [5.063, 9.762, 21.439], [0.85, 1.007, 24.686], [9.035, 1.013, 19.89], [2.432, 8.363, 16.306], [1.742, 0.67, 16.392], [0.634, 4.416, 20.603], [1.89, 2.754, 23.837], [0.849, 8.002, 24.684], [7.429, 10.173, 20.214], [1.52, 9.913, 20.195], [3.407, 4.546, 16.07], [10.121, 2.554, 18.861], [2.65, 2.768, 21.985], [4.763, 9.607, 14.638], [0.513, 7.531, 12.781], [7.183, 3.009, 16.284], [7.709, 1.01, 15.911], [5.944, 7.837, 15.027], [10.468, 9.265, 16.566], [6.522, 1.075, 14.353], [10.091, 10.031, 19.076], [7.381, 4.961, 10.568], [8.133, 9.175, 11.697], [7.174, 9.602, 16.335], [0.428, 2.178, 16.995], [2.404, 9.758, 18.421], [4.02, 6.693, 13.771], [8.17, 4.596, 18.066], [5.711, 7.91, 19.025], [7.265, 5.002, 12.491], [8.79, 4.794, 15.749], [8.356, 3.533, 13.381], [0.111, 5.208, 14.242], [1.631, 6.038, 15.75], [4.392, 4.172, 14.104], [5.185, 1.859, 11.4], [2.18, 2.678, 18.106]]}, "structure_after_r2SCAN": {"cell_angstrom": [10.5, 10.5, 30.0], "elements": "O O Si O Si Si Si O O O O Si O O O O O O O Si O Si O Si O Si Si O O Si O Si O O O O O Si O O Si O Si Si O O Si O O O O Si Si O O O Si O Si O O O O O O O O Si O Si Si O O O O O Hf O O Hf Hf Hf O O Hf O O O O O Hf O O Hf Hf Hf Hf O O O O O Hf O Hf O O O Hf O O O O O O O Hf Hf Hf Hf Hf O Hf Hf O O O O O O Hf O O Hf O O O Hf O O Hf O O O O O O Sn Ce O O O O O O Sn O O O O Sn Ce O O Ce Ce Sn O", "tags": "101011100100100101101010100100100100001110111010000001001110011101100010112121111111211222211212121111211221211222221111112121111111211112211111111111111111111111111111", "positions_angstrom": [[3.654, 1.435, 10.188], [4.858, 1.587, 7.782], [5.134, 7.054, 9.598], [4.294, 5.002, 6.861], [9.442, 2.612, 12.38], [5.062, 0.697, 14.339], [1.412, 9.009, 12.546], [9.667, 4.363, 6.265], [8.791, 8.791, 8.409], [4.361, 1.458, 13.056], [9.619, 6.216, 7.929], [8.195, 3.984, 6.886], [6.218, 8.221, 9.976], [8.882, 0.385, 5.314], [7.023, 5.058, 6.53], [8.933, 3.037, 10.914], [2.601, 3.229, 6.049], [6.241, 5.578, 13.915], [6.466, 2.59, 9.894], [2.325, 1.642, 6.15], [4.994, 2.58, 17.992], [7.65, 1.052, 6.16], [1.517, 9.712, 13.999], [9.894, 7.629, 8.665], [6.134, 0.092, 11.173], [5.708, 5.776, 7.118], [1.197, 8.036, 6.389], [0.69, 5.27, 11.477], [0.794, 8.129, 7.987], [0.125, 5.529, 6.835], [10.71, 6.759, 16.156], [8.999, 10.402, 8.414], [2.305, 1.253, 7.753], [2.921, 8.736, 11.949], [0.942, 1.291, 5.407], [7.701, 0.554, 7.712], [5.988, 5.991, 8.705], [3.509, 1.893, 8.66], [0.379, 9.843, 11.619], [5.652, 8.304, 12.449], [4.089, 7.628, 12.271], [0.524, 9.231, 5.537], [6.581, 9.096, 11.29], [1.504, 9.714, 15.624], [0.521, 2.892, 12.595], [8.339, 3.732, 8.483], [1.26, 4.343, 12.699], [3.242, 3.494, 8.669], [4.696, 9.592, 7.226], [5.389, 7.23, 6.456], [7.774, 2.646, 6.107], [4.857, 0.524, 6.525], [4.173, 8.086, 7.134], [8.937, 6.303, 12.614], [3.883, 7.493, 8.627], [3.593, 0.827, 5.541], [7.725, 3.573, 9.941], [5.084, 10.094, 17.642], [10.273, 6.608, 11.718], [1.544, 5.079, 7.495], [6.196, 0.616, 5.626], [9.119, 1.026, 12.53], [4.394, 6.639, 11.0], [10.032, 7.331, 10.274], [0.556, 6.672, 5.768], [9.173, 0.362, 9.948], [2.856, 4.132, 12.85], [10.387, 0.167, 5.894], [2.803, 8.039, 6.273], [2.924, 4.26, 7.264], [9.327, 10.31, 11.459], [10.269, 0.291, 7.504], [5.375, 2.812, 21.08], [8.803, 1.138, 21.584], [6.41, 4.563, 22.558], [4.933, 7.214, 16.303], [2.136, 6.309, 23.535], [5.347, 6.284, 21.139], [7.853, 1.144, 17.781], [1.909, 6.264, 19.745], [7.182, 6.433, 18.034], [3.718, 1.042, 17.485], [0.438, 4.094, 16.296], [8.714, 8.089, 21.64], [9.821, 1.06, 23.313], [7.917, 2.881, 19.808], [0.757, 1.182, 20.483], [6.409, 1.062, 22.566], [8.607, 2.81, 23.66], [3.465, 8.061, 23.497], [7.298, 6.315, 21.94], [9.8, 1.549, 15.45], [2.804, 6.258, 17.825], [2.136, 9.806, 23.539], [4.423, 8.041, 21.664], [7.299, 2.811, 21.941], [1.862, 2.766, 19.924], [8.605, 6.305, 23.656], [7.744, 6.539, 16.024], [10.504, 6.154, 18.734], [8.438, 8.113, 18.097], [1.017, 8.099, 19.694], [9.822, 4.561, 23.3], [3.332, 1.162, 19.744], [6.952, 3.116, 17.941], [3.461, 1.058, 23.486], [0.384, 2.802, 22.597], [7.839, 5.993, 19.899], [7.299, 9.812, 21.944], [8.853, 4.485, 21.566], [2.839, 6.274, 21.649], [8.604, 9.806, 23.666], [0.383, 6.308, 22.6], [0.383, 9.806, 22.608], [6.408, 8.062, 22.567], [1.096, 4.556, 24.373], [4.42, 4.558, 21.682], [4.41, 1.066, 21.642], [7.03, 9.627, 18.088], [9.438, 4.648, 19.576], [3.905, 4.392, 17.778], [5.865, 3.471, 12.357], [9.821, 8.061, 23.309], [10.363, 8.135, 17.899], [3.463, 4.562, 23.485], [3.53, 7.863, 19.768], [4.485, 1.609, 15.584], [2.852, 9.786, 21.653], [5.798, 4.937, 17.962], [3.386, 4.491, 19.734], [3.966, 8.256, 17.848], [5.313, 9.812, 21.119], [1.095, 1.061, 24.382], [9.254, 1.059, 19.6], [2.561, 8.513, 16.069], [1.949, 0.76, 16.148], [0.876, 4.479, 20.327], [2.135, 2.808, 23.533], [1.094, 8.055, 24.38], [7.672, 10.205, 19.908], [1.732, 9.974, 19.935], [3.529, 4.563, 15.779], [10.325, 2.633, 18.613], [2.913, 2.823, 21.691], [4.823, 9.632, 14.604], [0.696, 7.561, 12.699], [7.324, 3.024, 15.996], [7.911, 1.091, 15.618], [6.116, 7.867, 14.822], [10.606, 9.359, 16.292], [6.651, 1.023, 14.106], [10.331, 10.076, 18.802], [7.397, 5.043, 10.573], [8.175, 9.148, 11.723], [7.398, 9.659, 16.051], [0.603, 2.213, 16.76], [2.624, 9.841, 18.171], [3.765, 6.893, 13.665], [8.414, 4.641, 17.758], [5.932, 7.931, 18.561], [7.426, 4.951, 12.494], [9.263, 5.052, 15.528], [8.636, 3.595, 13.438], [0.781, 5.158, 14.04], [2.126, 6.362, 15.328], [4.602, 3.792, 14.038], [5.264, 1.814, 11.246], [2.374, 2.76, 17.835]]}, "run_times": ["melt and quench of 2 cells with the learned potential PET-MAD, 64 runs (168 atoms): 2,200 to 5,643 s each on 4 vCPUs (AMD EPYC, Intel Xeon).", "r²SCAN relaxation, 127 runs (168 atoms): 482 to 7,716 s each on 16 vCPUs (AMD EPYC, Intel Xeon).", "HSE06 single point, 4 runs (168 atoms): 494 to 1,278 s each on 16 vCPUs (AMD EPYC, Intel Xeon)."]}